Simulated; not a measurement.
{"formula": "CrPt9Sb2", "space_group": "P4/mmm", "property": "magnetic moments under pressure", "method": {"name": "r²SCAN, from cells of slightly less and more volume with the shape and atoms relaxed, at 0 K", "program": "dft", "known_error": "In our tests of r²SCAN on three strongly magnetic metals, the net moment's fall with pressure was within 12% of the measured one in two of them, but three times too small in YFe₂, and in 29 crystals whose d ln m/d ln V was 1 or more, another meta-GGA found no magnetic order in half, and typically differed by a factor of two in the rest."}, "notes": ["The values leave out spin–orbit coupling.", "The remaining notes are on the crystal's structure and ground state.", "r²SCAN puts the magnetic metals Cr, Fe and Co too low in energy beside many of their compounds, so one that has been made can seem unstable, most of all where that element is among its competing phases.", "r²SCAN can give a metal moments that are too large, or that the real one lacks, and can choose the wrong order."], "caution": "The crystal's structure or ground state is in some doubt; see the notes after the results.", "values": {"log_moment_slope_with_log_volume": 0.18, "hydrostatic_bulk_modulus_GPa": 209}, "structure": {"cell": {"a": 3.981, "c": 12.174}, "sites": [["Cr", "1a", 0, 0, 0], ["Pt", "1c", 0.5, 0.5, 0], ["Pt", "2e", 0, 0.5, 0.5], ["Pt", "2h", 0.5, 0.5, 0.3362], ["Pt", "4i", 0, 0.5, 0.1599], ["Sb", "2g", 0, 0, 0.3195]], "relaxed_in": "r²SCAN", "starting_structure": "a calculated one from the Alexandria database"}, "ground_state": {"method": "r²SCAN", "program": "dft", "energy_above_hull_meV_per_atom": 77, "magnetic_order": "antiferromagnetic", "kind_of_order_is_decided_in_this_method": false}, "notes_on_the_results": {"notes": ["With 2% less and more volume (steps of 0.02 in ln V), and the shape and atoms relaxed, in the same magnetic order, the pressure changes by +4.43 and −3.95 GPa, which is a bulk modulus of 209 GPa. Each 1% of volume changes a by 0.28% and c by 0.45%.", "The integral of the spin density's size, which is 0.38 μB per atom, changes by −0.38% when squeezed and by +0.33% when stretched, so d ln m/d ln V is 0.18.", "The remaining notes are on the crystal's structure and ground state.", "The magnetic order is undecided, since the lowest states are too close to rank with confidence."]}, "run_times": {"this_property": ["r²SCAN relaxation in a fixed cell, 7 runs (24 atoms, 242 k-points, spin-polarised): from 51 s (1 step) to 2.2 min (3 steps) on 16 vCPUs (Intel Xeon), summing to 10 min."]}}